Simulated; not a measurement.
{"formula": "Cs2TeI6", "space_group": "Fm-3m", "property": "relaxed structure and ground state", "method": {"name": "rev-vdW-DF2", "program": "VASP 6.6.1", "in_general": "The crystal is relaxed with density functional theory in VASP, a plane-wave PAW code, using rev-vdW-DF2, a nonlocal van der Waals functional, with spin. DFT starts from a learned potential's guess (PET-MAD or PET-OMat) where that lies near the starting structure, and from the starting structure too where the guess goes far. A few collinear magnetic orders are tried wherever a moment survives, and the relaxation keeps the starting symmetry unless such an order lowers it. All this is at 0 K, for perfectly ordered crystals, without zero-point energy, spin–orbit coupling or a Hubbard U. VASP gives the energies, forces and stresses, and our own optimiser moves the atoms and the cell, with the stress corrected for the finite cutoff.", "caveats": ["Spin–orbit coupling, which is left out, may narrow this gap. In our tests on 207 iodides, pooled over methods from PBE and r²SCAN to hybrids and G₀W₀, it took 0.2 eV off the gap in the median, and up to 0.5."]}, "structure": {"cell": {"a": 11.683}, "sites": [["Cs", "8c", 0.25, 0.25, 0.25], ["Te", "4a", 0, 0, 0], ["I", "24e", 0.2535, 0, 0]], "relaxed_in": "rev-vdW-DF2", "starting_structure": "a calculated one from the Materials Project", "before_relaxation": {"space_group": "Fm-3m", "cell": {"a": 11.865}, "sites": [["Cs", "8c", 0.25, 0.25, 0.25], ["Te", "4a", 0, 0, 0], ["I", "24e", 0.2493, 0, 0]]}}, "values": {"volume_Å3_per_atom": 44.29, "density_g_per_cm3": 4.81, "formation_energy_eV_per_atom": -0.851, "band_gap_eV": 1.1, "least_direct_gap_eV": 1.46, "magnetic_order": "none"}, "measured": ["Measured at an unlisted temperature: a = 11.700 Å (Manojlovic, Bulletin of the Institute of Nuclear Sciences Boris Kidrich 6, 149, 1956; COD 1534979). The relaxed volume is 0.4% smaller. Only the cell is compared, since that entry's coordinates are uncertain."], "notes_on_the_results": {"notes": ["Relaxed Cs₂TeI₆: space group Fm-3m, 9 atoms in the primitive cell, 44.29 Å³ per atom, 4.81 g/cm³", "Neighbours: Cs has 12 I at 4.13 Å [CsI₁₂ cuboctahedron]. Te has 6 I at 2.96 Å [TeI₆ octahedron]. I has 1 Te at 2.96 Å and 4 Cs at 4.13 Å.", "Formation energy: −0.851 eV per atom, from bcc Cs (space group Im-3m), trigonal Te (space group P3_121) and solid I₂ (space group Cmce).", "Magnetism: no moments survive from a start with parallel spins.", "Band gap (rev-vdW-DF2): 1.10 eV, indirect, from Γ to L. The least direct gap is 1.46 eV, at L. Spin–orbit coupling, which is left out, may narrow this gap. In our tests on 207 iodides, pooled over methods from PBE and r²SCAN to hybrids and G₀W₀, it took 0.2 eV off the gap in the median, and up to 0.5."]}, "run_times": {"this_calculation": ["VASP, rev-vdW-DF2 single point (9 atoms, 16 k-points, spin-polarised, light settings): 40 s on 16 vCPUs (Intel Xeon).", "The learned potential PET-OMat, finite-difference Hessian to precondition DFT's relaxation, 2 runs (9 atoms): 11 s each on 4 vCPUs (Intel Xeon).", "VASP, rev-vdW-DF2 relaxation, 2 runs (9 atoms): 2.5 min (4×4×4 k-mesh, 3 steps) and 2.5 min (16 k-points, 5 steps) on 16 vCPUs (AMD EPYC).", "VASP, rev-vdW-DF2 single point with band energies (9 atoms, 3×3×3 k-mesh, bands at 35 k-points): 1.9 min on 16 vCPUs (AMD EPYC).", "Together these used 2.0 vCPU-hours."]}}